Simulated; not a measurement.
{"series": "Wet etching by H₂O₂, as an oxidant, with 6 further water molecules: Si(GeH₃)–GeH₃, with H or OH on the centre", "what_changes": "the number of OH groups on the centre", "about": "These values are gathered from the members' own records, and the series may have further members that aren't given here. A pair of members is compared in the methods that have both. The methods disagree on it if two put it in opposite orders, each by more than any stated margin, and it's otherwise too close to tell if one is within that margin. Signs are counted likewise. A percentage is null where the mean size is within the margin. Agreement between methods doesn't show that they're right.", "quantities": [{"quantity": "the free-energy barrier at 25 °C, in kJ/mol, as the largest rise from the separate reactants, their complex or an intermediate", "methods_and_checks": ["Each cluster is a free molecule, whose name gives the bond that breaks after a dash, or as atoms 1 and 2 of its SMILES, and one step's rate isn't a film's etch rate. The functionals' values are def2-TZVPD single points by PySCF 2.15.1, in SMD water unless another continuum is named, on B3LYP-D4's structures, which a learned potential proposed, and with B3LYP-D4's vibrations. Any CCSD(T) is Psi4 1.11's DLPNO, with MP2's correction to the basis limit and ωB97M-V's solvation. The separate reactants are the cluster alone, and the etchant with its waters, each at 1 mol/L but for water, which is pure. Every method's barrier is along the path whose top is the lowest found by ωB97M-V, though it may start from a minimum beside that path, and every method's highest free energy is on that same path, which needn't be the lowest by the other methods. These calculations missed their check against measurements. ωB97M-V's barriers are 13 kJ/mol (17%) off on average for molecules in water, and order 49 of 53 clearly different pairs rightly, but its differences are about as far off as the measured ones are large. Against films' etch rates it's 27 kJ/mol (30%) off for Si, Ge and their compounds, and 44 (54%) too low for metals' oxides. It orders only 24 of 35 clear pairs of films rightly, and wrongly makes nitride faster than silica in dilute HF, and Ge slower than Si in H₂O₂.", "In our oxidations by peroxides, ωB97M-V is on average 14 kJ/mol (about 12% of the barrier) above CCSD(T) at 100 highest saddles whose O–O is over 1.7 Å, by up to 49, but on average level with it at 292 shorter ones. So a barrier with a long O–O is probably too high, and its choice between two mechanisms with unlike O–O lengths is unreliable.", "The products' complex is the lowest oxidised form that was found, which may lie further steps beyond the last saddle."], "members": [{"member": "SiH₂(GeH₃)–GeH₃", "note": "Oxidation in several steps. Its record lists a doubt.", "ωB97M-V": 124.8, "PBE0-D3(BJ)": 109.0, "r²SCAN-D4": 77.9, "LC-ωPBE-D3(BJ)": 144.2, "ωB97M-V in C-PCM": 130.1}, {"member": "Si(GeH₃)(OH)₂–GeH₃", "note": "Oxidation in several steps.", "ωB97M-V": 81.6, "PBE0-D3(BJ)": 67.5, "r²SCAN-D4": 54.3, "LC-ωPBE-D3(BJ)": 101.4, "ωB97M-V in C-PCM": 90.8}], "agreement": {"margin": 4.0, "all methods": {"on_each_member's_sign": {"agree": 2, "disagree": 0}, "on_each_pair's_order": {"agree": 1, "disagree": 0}}, "PBE0-D3(BJ) against ωB97M-V": {"on_each_member's_sign": {"agree": 2, "disagree": 0}, "on_each_pair's_order": {"agree": 1, "disagree": 0}, "mean_difference": -14.9, "mean_absolute_difference_as_percent_of_the_mean_size": 14.5, "mean_absolute_difference_in_changes_between_members_as_percent_of_their_mean_size": 3.9}, "r²SCAN-D4 against ωB97M-V": {"on_each_member's_sign": {"agree": 2, "disagree": 0}, "on_each_pair's_order": {"agree": 1, "disagree": 0}, "mean_difference": -37.1, "mean_absolute_difference_as_percent_of_the_mean_size": 35.9, "mean_absolute_difference_in_changes_between_members_as_percent_of_their_mean_size": 45.4}, "LC-ωPBE-D3(BJ) against ωB97M-V": {"on_each_member's_sign": {"agree": 2, "disagree": 0}, "on_each_pair's_order": {"agree": 1, "disagree": 0}, "mean_difference": 19.6, "mean_absolute_difference_as_percent_of_the_mean_size": 19.0, "mean_absolute_difference_in_changes_between_members_as_percent_of_their_mean_size": 0.9}, "ωB97M-V in C-PCM against ωB97M-V": {"on_each_member's_sign": {"agree": 2, "disagree": 0}, "on_each_pair's_order": {"agree": 1, "disagree": 0}, "mean_difference": 7.25, "mean_absolute_difference_as_percent_of_the_mean_size": 7.0, "mean_absolute_difference_in_changes_between_members_as_percent_of_their_mean_size": 9.0}}}, {"quantity": "the path's highest free energy above the separate reactants at 25 °C, in kJ/mol", "methods_and_checks": ["Each cluster is a free molecule, whose name gives the bond that breaks after a dash, or as atoms 1 and 2 of its SMILES, and one step's rate isn't a film's etch rate. The functionals' values are def2-TZVPD single points by PySCF 2.15.1, in SMD water unless another continuum is named, on B3LYP-D4's structures, which a learned potential proposed, and with B3LYP-D4's vibrations. Any CCSD(T) is Psi4 1.11's DLPNO, with MP2's correction to the basis limit and ωB97M-V's solvation. The separate reactants are the cluster alone, and the etchant with its waters, each at 1 mol/L but for water, which is pure. Every method's barrier is along the path whose top is the lowest found by ωB97M-V, though it may start from a minimum beside that path, and every method's highest free energy is on that same path, which needn't be the lowest by the other methods. These calculations missed their check against measurements. ωB97M-V's barriers are 13 kJ/mol (17%) off on average for molecules in water, and order 49 of 53 clearly different pairs rightly, but its differences are about as far off as the measured ones are large. Against films' etch rates it's 27 kJ/mol (30%) off for Si, Ge and their compounds, and 44 (54%) too low for metals' oxides. It orders only 24 of 35 clear pairs of films rightly, and wrongly makes nitride faster than silica in dilute HF, and Ge slower than Si in H₂O₂.", "In our oxidations by peroxides, ωB97M-V is on average 14 kJ/mol (about 12% of the barrier) above CCSD(T) at 100 highest saddles whose O–O is over 1.7 Å, by up to 49, but on average level with it at 292 shorter ones. So a barrier with a long O–O is probably too high, and its choice between two mechanisms with unlike O–O lengths is unreliable.", "The products' complex is the lowest oxidised form that was found, which may lie further steps beyond the last saddle."], "members": [{"member": "SiH₂(GeH₃)–GeH₃", "ωB97M-V": 124.8, "PBE0-D3(BJ)": 109.0, "r²SCAN-D4": 77.9, "LC-ωPBE-D3(BJ)": 144.2, "ωB97M-V in C-PCM": 130.1}, {"member": "Si(GeH₃)(OH)₂–GeH₃", "ωB97M-V": 81.6, "PBE0-D3(BJ)": 67.5, "r²SCAN-D4": 54.3, "LC-ωPBE-D3(BJ)": 101.4, "ωB97M-V in C-PCM": 90.8}], "agreement": {"margin": 4.0, "all methods": {"on_each_member's_sign": {"agree": 2, "disagree": 0}, "on_each_pair's_order": {"agree": 1, "disagree": 0}}, "PBE0-D3(BJ) against ωB97M-V": {"on_each_member's_sign": {"agree": 2, "disagree": 0}, "on_each_pair's_order": {"agree": 1, "disagree": 0}, "mean_difference": -14.9, "mean_absolute_difference_as_percent_of_the_mean_size": 14.5, "mean_absolute_difference_in_changes_between_members_as_percent_of_their_mean_size": 3.9}, "r²SCAN-D4 against ωB97M-V": {"on_each_member's_sign": {"agree": 2, "disagree": 0}, "on_each_pair's_order": {"agree": 1, "disagree": 0}, "mean_difference": -37.1, "mean_absolute_difference_as_percent_of_the_mean_size": 35.9, "mean_absolute_difference_in_changes_between_members_as_percent_of_their_mean_size": 45.4}, "LC-ωPBE-D3(BJ) against ωB97M-V": {"on_each_member's_sign": {"agree": 2, "disagree": 0}, "on_each_pair's_order": {"agree": 1, "disagree": 0}, "mean_difference": 19.6, "mean_absolute_difference_as_percent_of_the_mean_size": 19.0, "mean_absolute_difference_in_changes_between_members_as_percent_of_their_mean_size": 0.9}, "ωB97M-V in C-PCM against ωB97M-V": {"on_each_member's_sign": {"agree": 2, "disagree": 0}, "on_each_pair's_order": {"agree": 1, "disagree": 0}, "mean_difference": 7.25, "mean_absolute_difference_as_percent_of_the_mean_size": 7.0, "mean_absolute_difference_in_changes_between_members_as_percent_of_their_mean_size": 9.0}}}, {"quantity": "the free energy of the whole reaction with the neutral reagent, between separate molecules with no explicit water at 25 °C, in kJ/mol", "methods_and_checks": ["Each cluster is a free molecule, whose name gives the bond that breaks after a dash, or as atoms 1 and 2 of its SMILES, and one step's rate isn't a film's etch rate. The functionals' values are def2-TZVPD single points by PySCF 2.15.1, in SMD water unless another continuum is named, on B3LYP-D4's structures, which a learned potential proposed, and with B3LYP-D4's vibrations. Any CCSD(T) is Psi4 1.11's DLPNO, with MP2's correction to the basis limit and ωB97M-V's solvation. The separate reactants are the cluster alone, and the etchant with its waters, each at 1 mol/L but for water, which is pure.", "Against eight measured equilibria, ωB97M-V's net reactions are 28 kJ/mol (109%) too favourable for the four in which HF replaces a borate's OH, and 6 (47%) off on average for the rest."], "members": [{"member": "SiH₂(GeH₃)–GeH₃", "ωB97M-V": -418.2, "PBE0-D3(BJ)": -396.6, "r²SCAN-D4": -407.6, "LC-ωPBE-D3(BJ)": -411.7, "CCSD(T)": -424.5, "ωB97M-V in C-PCM": -415.4}, {"member": "Si(GeH₃)(OH)₂–GeH₃", "ωB97M-V": -470.1, "PBE0-D3(BJ)": -449.2, "r²SCAN-D4": -461.9, "LC-ωPBE-D3(BJ)": -463.4, "CCSD(T)": -476.9, "ωB97M-V in C-PCM": -467.3}], "agreement": {"margin": 4.0, "all methods": {"on_each_member's_sign": {"agree": 2, "disagree": 0}, "on_each_pair's_order": {"agree": 1, "disagree": 0}}, "PBE0-D3(BJ) against ωB97M-V": {"on_each_member's_sign": {"agree": 2, "disagree": 0}, "on_each_pair's_order": {"agree": 1, "disagree": 0}, "mean_difference": 21.2, "mean_absolute_difference_as_percent_of_the_mean_size": 4.8, "mean_absolute_difference_in_changes_between_members_as_percent_of_their_mean_size": 1.3}, "r²SCAN-D4 against ωB97M-V": {"on_each_member's_sign": {"agree": 2, "disagree": 0}, "on_each_pair's_order": {"agree": 1, "disagree": 0}, "mean_difference": 9.4, "mean_absolute_difference_as_percent_of_the_mean_size": 2.1, "mean_absolute_difference_in_changes_between_members_as_percent_of_their_mean_size": 4.6}, "LC-ωPBE-D3(BJ) against ωB97M-V": {"on_each_member's_sign": {"agree": 2, "disagree": 0}, "on_each_pair's_order": {"agree": 1, "disagree": 0}, "mean_difference": 6.6, "mean_absolute_difference_as_percent_of_the_mean_size": 1.5, "mean_absolute_difference_in_changes_between_members_as_percent_of_their_mean_size": 0.4}, "CCSD(T) against ωB97M-V": {"on_each_member's_sign": {"agree": 2, "disagree": 0}, "on_each_pair's_order": {"agree": 1, "disagree": 0}, "mean_difference": -6.55, "mean_absolute_difference_as_percent_of_the_mean_size": 1.5, "mean_absolute_difference_in_changes_between_members_as_percent_of_their_mean_size": 1.0}, "ωB97M-V in C-PCM against ωB97M-V": {"on_each_member's_sign": {"agree": 2, "disagree": 0}, "on_each_pair's_order": {"agree": 1, "disagree": 0}, "mean_difference": 2.8, "mean_absolute_difference_as_percent_of_the_mean_size": 0.6, "mean_absolute_difference_in_changes_between_members_as_percent_of_their_mean_size": 0.0}}}]}